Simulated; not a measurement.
{"formula": "Bi4Te3Se3", "space_group": "Cm", "property": "effective masses", "method": {"name": "HSE06 with spin–orbit coupling and without phonons, as the bare bands' conductivity masses, averaged over each edge's carriers at 300 K", "program": "dft"}, "notes": ["Coordinates of k are in the reciprocal axes of the conventional cell.", "The remaining notes are on the crystal's structure and ground state.", "The ground state's two gaps alone don't show whether spin–orbit coupling has inverted the bands.", "Without spin–orbit coupling, the gap in r²SCAN+rVV10 of a compound of Pb, Bi or Po can be far wider than the real one, as it is in PbTe and Bi₂Te₃.", "With spin–orbit coupling a gap in r²SCAN+rVV10 is usually too narrow, unless the bands are inverted, so it needn't be nearer the real one than the gap without."], "caution": "Some of these results are doubtful; see the notes after them.", "values": {"electron_mass_mₑ": 0.2, "electron_mass_in_the_lightest_direction_mₑ": 0.14, "electron_mass_in_the_heaviest_direction_mₑ": 1.4, "electron_density_of_states_mass_mₑ": 0.33, "effective_density_of_conduction_states_at_300_K_per_cm3": 4.7e+18, "hole_mass_mₑ": 0.32, "hole_mass_in_the_lightest_direction_mₑ": 0.23, "hole_mass_in_the_heaviest_direction_mₑ": 0.84, "hole_density_of_states_mass_mₑ": 0.63, "effective_density_of_valence_states_at_300_K_per_cm3": 1.3e+19}, "structure": {"cell": {"a": 20.549, "b": 4.264, "c": 7.378, "beta": 96.98}, "sites": [["Bi", "2a", 0, 0, 0], ["Bi", "2a", 0.1828, 0, 0.3901], ["Bi", "2a", 0.4979, 0, 0.4997], ["Bi", "2a", 0.6821, 0, 0.8997], ["Te", "2a", 0.4124, 0, 0.8071], ["Te", "2a", 0.7687, 0, 0.5904], ["Te", "2a", 0.9117, 0, 0.3011], ["Se", "2a", 0.092, 0, 0.6976], ["Se", "2a", 0.2568, 0, 0.0873], ["Se", "2a", 0.5904, 0, 0.1982]], "relaxed_in": "r²SCAN+rVV10", "starting_structure": "a calculated one from the Alexandria database"}, "ground_state": {"method": "r²SCAN+rVV10", "program": "dft", "energy_above_hull_meV_per_atom": 1, "magnetic_order": "none"}, "notes_on_the_results": {"notes": ["Electrons at 300 K, from the DFT code's levels in HSE06, with spin–orbit coupling. The sums are on a k-mesh of 18,720 points, calculated only where there are carriers. HSE06's levels were found at 108 distinct points, and give a gap of 0.21 eV. The electrons lie in one valley that takes in k = (0.2, 0, 0) and the points equivalent to it.", "Over all their valleys, the conductivity mass is 0.14 mₑ along b, 0.15 at 2° from c and 1.36 at 2° from the normal to the bc plane, with a harmonic mean of 0.20. Within the layers the mass runs from 0.14 mₑ along b to 0.15 along c, with a harmonic mean of 0.14. The density-of-states mass is 0.33 mₑ, and so the complexity factor is 2.0, which is that mass over the conductivity mass's harmonic mean in all three directions, both unrounded, to the power 3/2. Among the calculated states within 0.1 eV of the edge, the next band lies at least 0.63 eV higher at the same wavevector. At the centre of the edge's valley, the two are 0.83 eV apart.", "The sums are corrected by the error that their k-mesh leaves in r²SCAN. That correction lowers the mean mass by 5%.", "By our limits, HSE06 was made self-consistent on a thinned k-mesh here. In our tests such a mesh left light masses up to 7% off where the direct gap was under 0.8 eV.", "The first two levels, usually one band's two spins, part away from the valley's centre, which puts the edge itself off that centre and 0.01 eV nearer the gap. The distance to the next band is taken from their mean.", "The least direct gap is only 0.23 eV. Light masses often go nearly as that gap, and then share HSE06's error in it. Their mean at 300 K can be well above the mass at the edge itself.", "Holes at 300 K, from the DFT code's levels in HSE06, with spin–orbit coupling. The sums are on a k-mesh of 4,608 points, calculated only where there are carriers. HSE06's levels were found at 172 distinct points, and give a gap of 0.21 eV. The holes lie in one valley that takes in k = (0.19, 0, −0.06) and the points equivalent to it. That valley is far from parabolic, and holds more states than its conductivity masses suggest. At the edge the first two levels, usually one band's two spins, lie 0.05 eV apart. The density-of-states mass allows for that, and the distance to the next band is taken from their mean.", "Over all their valleys, the conductivity mass is 0.23 mₑ along b, 0.26 normal to the ab plane and 0.84 along a, with a harmonic mean of 0.32. Within the layers the mass runs from 0.23 mₑ along b to 0.27 along c, with a harmonic mean of 0.24. The density-of-states mass is 0.63 mₑ, and so the complexity factor is 2.8, which is that mass over the conductivity mass's harmonic mean in all three directions, both unrounded, to the power 3/2. Among the calculated states within 0.1 eV of the edge, the next band lies at least 0.33 eV lower at the same wavevector. At the centre of the edge's valley, the two are 0.60 eV apart.", "The sums are corrected by the error that their k-mesh leaves in r²SCAN. That correction lowers the mean mass by 7%.", "The least direct gap is only 0.22 eV. Light masses often go nearly as that gap, and then share HSE06's error in it. Their mean at 300 K can be well above the mass at the edge itself."], "on_the_method": {"known_error": "We have no test on so narrow a gap, and in our tests on 15 crystals without moments and with gaps over 1 eV, HSE06's electron masses were typically 10% from the measured ones, while holes' are less sure."}}, "run_times": {"this_property": ["HSE06 single point with band energies (10 atoms, 64 k-points, bands at 5 k-points): 47 s on 16 vCPUs (AMD EPYC).", "r²SCAN single point with band energies, 2 runs (10 atoms, 25 k-points, bands at 47 k-points): 39 to 41 s each on 4 vCPUs (AMD EPYC).", "r²SCAN+SOC single point with band energies, 67 runs (10 atoms, 25 k-points): from 15 s (bands at 1 k-point) to 82 s (bands at 47 k-points) on 32 vCPUs (AMD EPYC), summing to 49 min.", "HSE06+SOC single point with band energies, 39 runs (10 atoms, 25 k-points): from 1.9 min (bands at 1 k-point) to 8.5 min (bands at 8 k-points) on 32 vCPUs (AMD EPYC), summing to 2.5 h.", "Together these used 107 vCPU-hours."]}}